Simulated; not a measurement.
{"formula": "Co2Ni5Pd", "space_group": "Immm", "property": "magnetic ground state among collinear orders", "method": {"name": "r²SCAN", "program": "dft", "known_error": "On metals of V to Ni other than oxides and halides in our tests, it told rightly whether a magnet has a net moment or is an antiferromagnet in 82 of 96, made strong magnets' net moments 14% too large on average, and gave moments to 13 of 22 that have no magnetic order. Its competing phases and elements may have used any of our builds. Put on one zero, their energies agreed within 0.13 meV per atom in nine of ten, but about one magnetic run in fifty ended in another state."}, "notes": ["The moments are spins alone, and a site's is that within a sphere whose radius is about 0.4 of its atom's shortest bond.", "A label such as Ni1 counts that element's sites, in the structure's order.", "Moments that are too large can reverse the polarisation's sign, as they do in iron.", "r²SCAN puts the magnetic metals Cr, Fe and Co too low in energy beside many of their compounds, so one that has been made can seem unstable, most of all where that element is among its competing phases.", "In our tests r²SCAN made most magnetic metals' net moments too large, a few by over half. A weak moment can be several times too large, and even a large one may not be real."], "caution": "Some of these results are doubtful; see the notes after them.", "values": {"magnetic_order": "ferromagnetic", "kind_of_order_is_decided_in_this_method": true, "net_moment_μB_per_formula_unit": 7.72, "magnetisation_T": 1.0, "site_moments_μB": {"Co": 2.06, "Ni1": 0.79, "Ni2": 0.81, "Pd": 0.23}, "spin_polarisation_at_fermi_level_percent": -74, "list_of_orders": [{"order": "parallel spins", "energy_meV_per_magnetic_atom": 0}, {"order": "spins opposed in none of the Co–Ni2 pairs at 2.36 Å, none at 2.43 Å and all of the Ni2–Ni2 pairs at 2.46 Å (0.8 μB on only 4/5 of the Ni)", "energy_meV_per_magnetic_atom": 49}, {"order": "spins opposed in all of the Co–Ni2 pairs at 2.36 Å, none at 2.43 Å and none of the Ni2–Ni2 pairs at 2.46 Å (0.5 to 0.8 μB on Ni)", "energy_meV_per_magnetic_atom": 69}]}, "structure": {"cell": {"a": 2.504, "b": 7.697, "c": 9.363}, "sites": [["Co", "4i", 0, 0, 0.2527], ["Ni", "2a", 0, 0, 0], ["Ni", "8l", 0, 0.2724, 0.3683], ["Pd", "2d", 0.5, 0, 0.5]], "relaxed_in": "r²SCAN", "starting_structure": "a calculated one from the Alexandria database"}, "ground_state": {"method": "r²SCAN", "program": "dft", "energy_above_hull_meV_per_atom": 94}, "notes_on_the_results": {"notes": ["By their coarse meshes of k-points, the list's energies can be several meV off.", "The polarisation is averaged over about 0.1 eV, and is negative since it favours the minority spin.", "This is the lowest state found from 19 collinear starts. The list's distances and energies, per Co or Ni atom, are from rougher runs with fewer k-points, on the structure relaxed from parallel spins. With the two compared states relaxed and with the full k-points, the best other state lies 47 meV per Co or Ni atom higher. The list leaves out further states, from +93 up."]}}